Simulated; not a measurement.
{"material": "C2/m Ni₃Sn₄(001) on P4/mmm BaNb₄O₆(001)", "family": "joints between two conductors", "design": {"substrate": "BaNb4O6", "film": "Ni3Sn4", "fit": 1}, "method": "One abrupt interface between two stoichiometric slabs in vacuum, at 0 K, with the film strained to the substrate. Indices are on the axes of each space group's standard setting. Each crystal was relaxed beforehand in r²SCAN+rVV10 in VASP. The learned potential PET-MAD ranked its faces and endings, and with D3 chose the arrangement, and but for magnetic metals and some other magnets set the film's thinning and inner displacements and each slab's far face, which DFT holds as they are. r²SCAN+rVV10 in our DFT code (PAW, 480 eV, dipole correction) relaxed up to 6 Å on each side of the interface, and the same atoms of each slab alone, for up to three pairs of endings. The values are those of the pair with the highest work of separation less the cost of its two cuts, which is the potential's less what the bare slabs gain in DFT.", "check_against_measurements": {"summary": "The works were compared with published values for 30 pairs. The 6 pairs of solid elements, whose values rest on estimated surface energies, were 0.27 J/m² off (root mean square), but the 24 of a metal on a carbide, nitride or boride, mostly measured as liquid drops and then raised by 28% (the median by which the solid metals' calculated surface energies exceed their liquids' measured surface tensions), were 1.3 J/m² too high on average, and their differences hardly beat predicting none (1.15 against 1.26 J/m²). The work functions of 41 faces, nearly all of elements, were 0.31 eV off, and 0.11 eV too low on average. Works between other compounds, and the distance, are unchecked. About a fifth of the library was added after this comparison: most of its magnets, ordered alloys and semimetals, every crystal of over 24 atoms, and those with Pr, Nd or a noble gas.", "properties": {"work of separation": {"bar": "missed, with an error in a change of 1.18 J/m², against a bar of 0.45 and 1.44 for predicting no change", "least_change_taken_as_resolved": "1.45 J/m²"}, "contact potential": {"bar": "missed, with an error in a change of 0.41 eV, against a bar of 0.30 and 0.82 for predicting no change", "least_change_taken_as_resolved": "0.45 eV"}}}, "warnings": ["Nothing tests how far the two crystals would react in time, or whether this interface could be grown. Other faces, endings or oxygen contents can give very different values."], "substrate": {"formula": "BaNb4O6", "space_group": "P4/mmm", "lattice_lengths_A": [4.181, 4.181, 8.195], "face": "(001)", "cells_in_the_ending": 1, "outer_planes_before_relaxing": "NbO₂, Nb₂O at 2.1 Å", "on_the_relaxed_bare_face": "each element's outermost atom lies at a depth of 0.0 Å for O, 0.1 Å for Nb and 6.2 Å for Ba", "bare_work_function_eV": 3.14}, "film": {"formula": "Ni3Sn4", "space_group": "C2/m", "lattice_lengths_A": [12.135, 4.041, 5.201], "face": "(001)", "cells_in_the_ending": 1, "outer_planes_before_relaxing": "NiSn, Sn at 0.7 Å, Ni at 1.7 Å, Sn at 2.6 Å", "on_the_relaxed_bare_face": "each element's outermost atom lies at a depth of 0.0 Å for Sn and 0.0 Å for Ni", "note": "The lattice lengths are the unstrained crystal's, and the bare levels the strained film's.", "bare_work_function_eV": 4.38}, "fit": "2 cells of Ni₃Sn₄(001) on 3 of BaNb₄O₆(001), with [010] along [100], in 52.4 Å² and 108 atoms; the film is strained by +3.5% and +3.4% in the plane and −2.5% along its normal", "values": {"work_of_separation_J_per_m2": 1.24, "shortest_distance_across_A": 2.03, "contact_potential_eV": 1.25}, "standard_errors": {}, "definitions": {"work_of_separation_J_per_m2": "The energy to part the interface into two relaxed slabs, with the film still strained.", "shortest_distance_across_A": "The shortest distance between an atom of the substrate and one of the film.", "contact_potential_eV": "The film's work function less the substrate's, on the bare faces that join."}, "search": ["the learned potential PET-MAD, with D3's dispersion, relaxed 32 placings of 2 pairs of endings, and has a work of separation of 1.39 J/m² for this one", "BaNb₄O₆ ends, before relaxing and in one cell of its face, in NbO₂, Nb₂O at 2.1 Å", "Ni₃Sn₄ ends, before relaxing and in one cell of its face, in NiSn, Sn at 0.7 Å, Ni at 1.7 Å, Sn at 2.6 Å"], "other_endings": ["in the same DFT with BaNb₄O₆ ending in BaO, NbO₂ at 2.0 Å, which ranks 0.33 J/m² behind: contact potential +3.24 eV and work of separation 0.90 J/m², with a bare work function of 1.15 eV for BaNb₄O₆ and Sn–O nearest across (its joined cell's furthest atom, of Ni, moved 0.27 Å)"], "bonding": "shortest distance across 2.03 Å (Ni–O, the film's atom first); contacts within 1.17 times their covalent radii and 0.7 Å of both atoms' shortest: Ni–O 3.8 per nm² at 2.03 Å, Sn–O 1.9 per nm² at 2.37 Å, Sn–Nb 7.6 per nm² at 2.95–3.39 Å", "structure": {"cell_A": [[4.181, 0.0, 0.0], [0.0, 12.543, 0.0], [0.0, 0.0, 43.2]], "symbols": "Ba O O O Nb Nb Nb O Nb O O Ba O O O Nb Nb Nb O Nb O O Ba O O O Nb Nb Nb O Nb O O Ba O O O Nb Nb Nb O Nb O O Ba O O O Nb Nb Nb O Nb O O Ba O O O Nb Nb Nb O Nb O O Ni Sn Sn Ni Sn Sn Ni Ni Sn Sn Ni Sn Sn Ni Ni Sn Sn Ni Sn Sn Ni Ni Sn Sn Ni Sn Sn Ni Ni Sn Sn Ni Sn Sn Ni Ni Sn Sn Ni Sn Sn Ni", "substrate_atoms": 66, "positions_from_the_learned_potential_A": [[0.0, 0.0, 7.07], [2.09, 2.09, 6.96], [4.18, 2.09, 8.9], [2.09, 12.54, 8.9], [2.09, 2.09, 9.0], [4.18, 2.09, 11.04], [2.09, 0.0, 11.04], [4.18, 12.54, 11.01], [2.09, 2.09, 13.05], [0.0, 2.09, 13.14], [2.09, 0.0, 13.14], [0.0, 0.0, 15.13], [2.09, 2.09, 15.13], [0.0, 2.08, 17.11], [2.09, 12.54, 17.12], [2.09, 2.08, 17.2], [0.0, 2.09, 19.24], [2.09, 12.53, 19.25], [0.0, 12.54, 19.24], [2.09, 2.13, 21.32], [0.0, 2.09, 21.28], [2.09, 0.03, 21.33], [0.0, 4.18, 7.07], [2.09, 6.27, 6.96], [4.18, 6.27, 8.9], [2.09, 4.18, 8.9], [2.09, 6.27, 9.0], [4.18, 6.27, 11.04], [2.09, 4.18, 11.04], [4.18, 4.18, 11.01], [2.09, 6.27, 13.05], [0.0, 6.27, 13.14], [2.09, 4.18, 13.14], [0.0, 4.18, 15.13], [2.09, 6.27, 15.13], [0.0, 6.27, 17.12], [2.09, 4.18, 17.12], [2.09, 6.27, 17.19], [0.0, 6.27, 19.23], [2.09, 4.17, 19.24], [0.0, 4.18, 19.22], [2.09, 6.3, 21.29], [0.0, 6.31, 21.33], [2.09, 4.2, 21.34], [0.0, 8.36, 7.07], [2.09, 10.45, 6.96], [4.18, 10.45, 8.9], [2.09, 8.36, 8.9], [2.09, 10.45, 9.0], [4.18, 10.45, 11.04], [2.09, 8.36, 11.04], [4.18, 8.36, 11.01], [2.09, 10.45, 13.05], [0.0, 10.45, 13.14], [2.09, 8.36, 13.14], [0.0, 8.36, 15.13], [2.09, 10.45, 15.13], [0.0, 10.46, 17.12], [2.09, 8.36, 17.09], [2.09, 10.46, 17.2], [0.0, 10.45, 19.23], [2.09, 8.36, 19.21], [0.0, 8.36, 19.2], [2.09, 10.38, 21.36], [0.0, 10.41, 21.36], [2.09, 8.33, 21.26], [2.09, 6.01, 36.2], [0.0, 4.47, 36.24], [2.09, 1.38, 35.83], [2.1, 3.77, 34.84], [2.1, 6.23, 33.79], [0.01, 3.27, 33.3], [2.1, 1.59, 33.13], [0.01, 1.17, 31.54], [0.01, 5.7, 31.42], [2.1, 2.78, 30.82], [2.1, 5.17, 29.89], [0.01, 1.29, 28.96], [0.01, 4.64, 28.35], [2.1, 2.9, 28.24], [0.01, 2.5, 26.64], [2.1, 0.79, 26.59], [2.1, 4.06, 25.92], [2.1, 6.48, 24.83], [0.0, 2.56, 24.0], [0.0, 5.7, 23.67], [2.1, 4.13, 23.37], [0.0, 12.28, 36.2], [2.09, 10.74, 36.24], [0.0, 7.65, 35.83], [0.01, 10.04, 34.84], [0.01, 12.5, 33.79], [2.1, 9.54, 33.3], [0.01, 7.86, 33.13], [2.1, 7.44, 31.54], [2.1, 11.97, 31.42], [0.01, 9.05, 30.82], [0.01, 11.44, 29.89], [2.1, 7.57, 28.96], [2.1, 10.91, 28.35], [0.01, 9.17, 28.24], [2.1, 8.75, 26.64], [0.01, 7.04, 26.51], [0.01, 10.33, 25.92], [0.01, 0.24, 25.01], [2.09, 8.9, 24.05], [2.1, 12.19, 23.71], [0.01, 10.52, 23.38]], "relaxed_positions_A": [[0.0, 0.0, 7.07], [2.09, 2.09, 6.96], [4.18, 2.09, 8.9], [2.09, 12.54, 8.9], [2.09, 2.09, 9.0], [4.18, 2.09, 11.04], [2.09, 0.0, 11.04], [4.18, 12.54, 11.01], [2.09, 2.09, 13.05], [0.0, 2.09, 13.14], [2.09, 0.0, 13.14], [0.0, 0.0, 15.13], [2.09, 2.09, 15.13], [0.0, 2.08, 17.12], [2.09, 12.54, 17.14], [2.09, 2.09, 17.21], [0.0, 2.09, 19.24], [2.09, 12.54, 19.27], [0.0, 12.54, 19.24], [2.09, 2.13, 21.32], [0.0, 2.1, 21.28], [2.09, 0.02, 21.34], [0.0, 4.18, 7.07], [2.09, 6.27, 6.96], [4.18, 6.27, 8.9], [2.09, 4.18, 8.9], [2.09, 6.27, 9.0], [4.18, 6.27, 11.04], [2.09, 4.18, 11.04], [4.18, 4.18, 11.01], [2.09, 6.27, 13.05], [0.0, 6.27, 13.14], [2.09, 4.18, 13.14], [0.0, 4.18, 15.13], [2.09, 6.27, 15.13], [0.0, 6.27, 17.12], [2.09, 4.18, 17.12], [2.09, 6.27, 17.21], [0.0, 6.28, 19.24], [2.09, 4.17, 19.23], [0.0, 4.18, 19.22], [2.09, 6.29, 21.27], [0.0, 6.28, 21.33], [2.09, 4.2, 21.32], [0.0, 8.36, 7.07], [2.09, 10.45, 6.96], [4.18, 10.45, 8.9], [2.09, 8.36, 8.9], [2.09, 10.45, 9.0], [4.18, 10.45, 11.04], [2.09, 8.36, 11.04], [4.18, 8.36, 11.01], [2.09, 10.45, 13.05], [0.0, 10.45, 13.14], [2.09, 8.36, 13.14], [0.0, 8.36, 15.13], [2.09, 10.45, 15.13], [0.0, 10.46, 17.12], [2.09, 8.37, 17.09], [2.09, 10.46, 17.21], [0.0, 10.46, 19.23], [2.09, 8.37, 19.21], [0.0, 8.37, 19.2], [2.09, 10.37, 21.36], [0.0, 10.43, 21.32], [2.09, 8.33, 21.25], [2.09, 6.03, 36.19], [-0.0, 4.49, 36.24], [2.09, 1.4, 35.82], [2.09, 3.79, 34.83], [2.09, 6.25, 33.78], [0.0, 3.29, 33.3], [2.09, 1.61, 33.12], [0.0, 1.19, 31.53], [0.0, 5.72, 31.42], [2.09, 2.8, 30.81], [2.09, 5.19, 29.88], [0.0, 1.32, 28.95], [0.0, 4.66, 28.34], [2.09, 2.92, 28.23], [0.0, 2.48, 26.61], [2.09, 0.78, 26.59], [2.09, 4.05, 25.9], [2.09, 6.49, 24.83], [0.0, 2.56, 23.96], [0.0, 5.71, 23.67], [2.09, 4.14, 23.35], [-0.0, 12.31, 36.19], [2.09, 10.76, 36.24], [-0.0, 7.67, 35.82], [0.0, 10.06, 34.83], [0.0, 12.52, 33.78], [2.09, 9.56, 33.3], [0.0, 7.88, 33.12], [2.09, 7.46, 31.53], [2.09, 11.99, 31.42], [0.0, 9.07, 30.81], [0.0, 11.46, 29.88], [2.09, 7.59, 28.95], [2.09, 10.94, 28.34], [0.0, 9.19, 28.23], [2.09, 8.74, 26.62], [0.0, 7.05, 26.53], [0.0, 10.34, 25.89], [0.0, 0.25, 25.0], [2.09, 8.9, 24.03], [2.09, 12.2, 23.68], [0.0, 10.51, 23.35]], "largest_force_eV_per_A": 0.014}, "run_times": ["structure search with the learned potential PET-MAD and D3 (108 atoms): 130 s on 16 vCPUs (Intel Xeon).", "r²SCAN+rVV10 relaxation of a slab in our DFT code, 5 runs (42 to 108 atoms): 89 to 1,051 s each on 16 vCPUs (AMD EPYC, Intel Xeon).", "r²SCAN+rVV10 single point of a slab in our DFT code, 5 runs (42 to 108 atoms): 44 to 530 s each on 16 vCPUs (AMD EPYC, Intel Xeon)."]}